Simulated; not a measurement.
{"kind": "the pinning of a ferroelectric domain wall by a point defect", "material": "ZnO", "phase": "wurtzite (P6₃mc), whose non-polar parent has flat hexagonal layers. That phase is assumed, and needn't be the stable one, nor switch in practice", "condition": "on its own relaxed lattice", "wall": "180° wall on (21-30), an IDB* with a kink every 2½ cells, whose step moves those kinks", "defect": "Cd in place of Zn, neutral", "site": "at (0.333, 0.667, 0) of the non-polar parent's cell", "method": "Plane-wave PAW DFT at 0 K, with no applied field and no zero-point energy, in our DFT code, whose builds are named with the runs below. The main method is r²SCAN+rVV10, on whose forces the structures were relaxed. The periodic cell has 216 sites and two walls, and is 29 Å long. Its vectors are held at the clean cell's, midway through a step. The defect repeats every 8.5 Å along the wall, one to 89 Å², and every energy is for that area. One wall was put at 8 places, 1.1 Å apart. At each, the defect began on its own site, wherever the switching had carried that, and its diffusion wasn't searched. Deep in a domain the defect lies 8.8 Å or more from either wall. Each time DFT relaxed it, the learned potential PET-MAD then relaxed 11 shaken copies, and DFT tried the lowest other forms that it found, and those from the wall's other places, if any. A wall's stated distance leaves out any slide or lean of under a fifth of a step. At its lowest place, the host's moves and any empty site count from a clean cell whose wall lies only about there, which can shift them by 0.1 Å or more. A climbing elastic band joins each place to the next. It began on the clean wall's path, and on another too where PET-MAD found a lower one from other orders of the moving rows. The values in r²SCAN, PBEsol, LDA and HSE06 are single points on the main method's structures, stretched to each one's own lattice, which tend to agree better than separate relaxations would. Our DFT code's energies are on a shifted 2×2×1 k-mesh, at a cutoff of 540 eV (510 in HSE06). Its search for lower electronic states was on for each of those points, which were closed shells, without spin.", "numerical_checks": "For 55 cases in AlN, GaN and ZnO, a cell of 1.5 or 2 times the area, with longer columns, changed 54 bindings by 0.012 eV on average (7% of their mean size, and 0.15 eV at most, though some under 0.04 eV rose by half or more), and one by 0.22 eV, or 46% (GaN's N vacancy with a charge of +3, which took another form in the wider cell). But the barrier through the defect, less the clean wall's, fell in 46 of the 47 that have one, on average by about 100% of its mean size, and in nine enough to change its sign. For three defects in PbTiO₃, at 2.25 times the area, those two changes were 27% and 87%. For six at HfO₂'s Pbca wall, at twice the area, they were 7% and 104%, and for a charged vacancy the second changed sign. At another of HfO₂'s (010) walls three bindings fell by 8 to 38%, most for a charged vacancy that had held the wall partway through a step. So barriers, and such bindings, hold only for the cell that is named. Other walls of fluorites, and the niobates, hadn't been compared so. In 16 cases VASP's bindings on the same structures differed by 4% on average. Three times as many shaken copies changed none of 15 defects in AlN, HfO₂ and PbTiO₃ by over 1 meV, but shakes can miss a lower form altogether. Only fluorites can have had such starts, and the method says if they did. ", "series": ["The 180° wall on (21-30), an IDB* with a kink every 2½ cells, whose step moves those kinks, in ZnO, on its own relaxed lattice, with a defect at (0.333, 0.667, 0) of the non-polar parent's cell, in a supercell of 216 sites, changing the defect"], "lab_check": "No measured barrier or binding energy was found, nor any directly measured wall energy, so those are unchecked. The main method met five of six marks on walls' structure and gap, which were set beforehand. At GaN's (10-10) wall one domain's Ga layers lie 7.5 pm along c from the other's N layers, against a measured 8 ± 1 (7% less), and the wall expands by 4.7 pm, against 0 ± 4, which is the miss (1.7% of the planes' spacing; Labat et al., doi:10.1021/acsnano.5b03857). That plane is lower than (11-20), as is seen. The gap there is unchanged within 0.4%, where luminescence suggests a fall of 0.55% (arXiv:1607.04036). That met its mark only barely, so small changes of a gap shouldn't be trusted. In GaN with 31% Sc, the steps between facing columns are 2% larger for the metals, and 15% smaller for N, than those imaged in a film that its authors modelled at that share (arXiv:2312.08645).", "frame": "The wall lies in the xy plane, with the domain A above it and B below, and a step moves it upwards, so that B grows. From the non-polar parent, A's cations are shifted against its anions towards +x, and B's towards −x, and at a 90° wall both towards +z as well. A row is a line of atoms along x.", "meanings": "The binding energy is how far the lowest of the wall's places lies below the defect deep in the domain that it prefers. It's about zero or negative for a defect that repels the wall. The highest climb is the largest rise from any place to a later one as the wall passes, where steps beyond those calculated are taken to have the clean barrier.", "binding_energy_eV": {"r²SCAN+rVV10": 0.04, "r²SCAN": 0.03, "PBEsol": 0.027, "LDA": 0.033, "HSE06": 0.01}, "energy_deep_in_B_less_that_deep_in_A_eV": {"r²SCAN+rVV10": 0.0, "r²SCAN": 0.0, "PBEsol": 0.0, "LDA": 0.001, "HSE06": -0.001}, "clean_wall's_barrier_eV": {"r²SCAN+rVV10": 0.491, "r²SCAN": 0.486, "PBEsol": 0.482, "LDA": 0.524, "HSE06": 0.486}, "barrier_of_the_step_through_the_defect_upwards_and_downwards_eV": {"r²SCAN+rVV10": [0.414, 0.416], "r²SCAN": [0.419, 0.422], "PBEsol": [0.421, 0.423], "LDA": [0.452, 0.455], "HSE06": [0.437, 0.441]}, "highest_climb_to_pass_the_defect_upwards_and_downwards_eV": {"r²SCAN+rVV10": [0.605, 0.569], "r²SCAN": [0.591, 0.564], "PBEsol": [0.58, 0.556], "LDA": [0.632, 0.601], "HSE06": [0.576, 0.567]}, "agreement": "The methods agree on the sign of the defect's binding energy to the wall, and span 75% of the largest value. The methods agree on the sign of the barrier of the step through the defect, as the mean of its two directions, less the clean wall's, and span 38% of the largest value. The methods agree on the sign of the highest climb to pass the defect, in the harder direction, less the clean wall's barrier, and span 20% of the largest value.", "as_the_wall_passes": {"states": ["defect deep in A", "wall 3.5 Å below the defect", "top of band 1", "wall 2.5 Å below the defect", "top of band 2", "wall 1.4 Å below the defect", "top of band 3", "wall 0.3 Å below the defect", "top of band 4", "wall 0.7 Å above the defect", "top of band 5", "wall 1.8 Å above the defect", "top of band 6", "wall 2.8 Å above the defect", "top of band 7", "wall 3.9 Å above the defect", "defect deep in B"], "energies_eV": {"r²SCAN+rVV10": [0.0, -0.01, 0.497, 0.035, 0.529, -0.04, 0.453, -0.017, 0.397, -0.02, 0.561, 0.054, 0.565, 0.04, 0.517, -0.002, 0.0], "r²SCAN": [0.0, -0.01, 0.491, 0.034, 0.53, -0.03, 0.459, -0.006, 0.413, -0.009, 0.56, 0.055, 0.561, 0.039, 0.513, -0.002, 0.0], "PBEsol": [0.0, -0.009, 0.486, 0.033, 0.524, -0.027, 0.459, -0.002, 0.419, -0.005, 0.553, 0.055, 0.554, 0.038, 0.507, -0.002, 0.0], "LDA": [0.0, -0.01, 0.529, 0.035, 0.565, -0.033, 0.494, -0.008, 0.444, -0.011, 0.597, 0.057, 0.599, 0.04, 0.551, -0.002, 0.001], "HSE06": [0.0, -0.01, 0.488, 0.033, 0.539, -0.012, 0.48, 0.016, 0.453, 0.012, 0.564, 0.057, 0.562, 0.038, 0.512, -0.003, -0.001]}}, "in_r²SCAN+rVV10": {"clean_wall_energy_mJ_per_m2": 209, "single_domain": {"lattice_Å": {"a": 3.226, "c": 5.195}, "change_of_polarisation_as_the_wall_passes_by_Berry_phases_µC_per_cm2": 170.3}, "deep_in_A": {"Cd in place of Zn": {"distances_to_the_nearest_counter_ions_Å": [2.16, 2.16, 2.16, 2.17, 3.17], "Bader_charge": 1.21}, "furthest_move_of_a_host_atom": "O, by 0.20 Å"}, "deep_in_B": {"Cd in place of Zn": {"distances_to_the_nearest_counter_ions_Å": [2.15, 2.16, 2.16, 2.17, 3.18], "Bader_charge": 1.21}, "furthest_move_of_a_host_atom": "O, by 0.20 Å"}, "at_the_lowest_of_the_wall's_places": {"Cd in place of Zn": {"distances_to_the_nearest_counter_ions_Å": [2.13, 2.14, 2.15, 2.27, 2.98], "Bader_charge": 1.22}, "furthest_move_of_a_host_atom": "O, by 0.23 Å"}}, "from_the_last_filled_level_to_the_first_empty_one_on_the_k-mesh_deep_in_A_deep_in_B_and_at_the_lowest_place_eV": {"r²SCAN+rVV10": [2.08, 2.08, 2.07], "HSE06": [3.32, 3.32, 3.32], "with_the_walls_and_no_defect": {"r²SCAN+rVV10": 2.1, "HSE06": 3.34}}, "structure_in_r²SCAN+rVV10": {"about": "The atoms within 3.9 Å of the defect at the lowest of the wall's places, in Å from it.", "atoms": ["Cd 0.000 0.000 0.000", "O -0.537 -1.335 1.575", "O -0.527 2.042 0.376", "O 0.172 -0.629 -2.043", "O 2.274 -0.002 -0.040", "Zn 2.177 -0.608 -1.896", "O -2.975 0.020 0.017", "Zn -2.495 -1.233 1.451", "Zn -2.489 1.893 0.349", "Zn 0.165 -3.082 1.077", "Zn 0.178 2.467 2.145", "Zn 0.174 -0.616 3.238", "Zn 0.138 3.128 -1.080", "Zn 2.778 -1.211 1.393", "Zn 2.778 1.837 0.318", "Zn -0.469 -2.421 -2.280", "Zn -0.497 0.656 -3.322", "Zn -3.054 -0.590 -1.861", "O -0.426 -3.593 -0.711", "O -0.456 1.222 3.525", "O 0.104 2.465 -2.929", "O 2.138 -3.038 1.049", "O 2.147 2.442 2.091", "O 2.144 -0.608 3.160"]}, "run_times": ["r²SCAN+rVV10 relaxation of the unit cell in our DFT code, with starts or steps proposed by the learned potential PET-MAD, and its Berry phases (4 atoms): 22 s on 8 vCPUs (AMD EPYC).", "r²SCAN+rVV10 relaxations and elastic bands of a clean wall in our DFT code, with starts or steps proposed by the learned potential PET-MAD (108 atoms): 1,025 s on 8 vCPUs (AMD EPYC).", "r²SCAN+rVV10 single points in our DFT code, with a search for lower electronic states (108 atoms): 145 s on 8 vCPUs (AMD EPYC).", "r²SCAN+rVV10 relaxations and elastic bands of the clean wall in the defect's cell, in our DFT code, with starts or steps proposed by the learned potential PET-MAD (216 atoms): 2,469 s on 32 vCPUs (AMD EPYC).", "r²SCAN+rVV10 relaxations of the defect with the wall at one place, in our DFT code, with starts or steps proposed by the learned potential PET-MAD, 10 runs (216 atoms): 126 to 363 s each on 16 vCPUs (AMD EPYC, Intel Xeon).", "r²SCAN+rVV10 relaxations in our DFT code, where the defect's forms at the wall's places differed, from each other's: 7 s on 16 vCPUs (Intel Xeon).", "r²SCAN+rVV10 elastic bands of one step of the wall, in our DFT code, with starts or steps proposed by the learned potential PET-MAD, 7 runs (216 atoms): 1,116 to 3,042 s each on 16 vCPUs (AMD EPYC, Intel Xeon).", "r²SCAN+rVV10 single points in our DFT code, with a search for lower electronic states, 2 runs (216 atoms): 410 to 847 s each on 16 vCPUs (AMD EPYC).", "r²SCAN relaxation of the unit cell in our DFT code, with starts or steps proposed by the learned potential PET-MAD, and its Berry phases (4 atoms): 23 s on 8 vCPUs (AMD EPYC).", "r²SCAN single points in our DFT code, with a search for lower electronic states, 2 runs (216 atoms): 437 to 987 s each on 16 vCPUs (AMD EPYC, Intel Xeon).", "PBEsol relaxation of the unit cell in our DFT code, with starts or steps proposed by the learned potential PET-MAD, and its Berry phases (4 atoms): 19 s on 8 vCPUs (AMD EPYC).", "PBEsol single points in our DFT code, with a search for lower electronic states, 2 runs (216 atoms): 432 to 983 s each on 16 vCPUs (Intel Xeon).", "LDA relaxation of the unit cell in our DFT code, with starts or steps proposed by the learned potential PET-MAD, and its Berry phases (4 atoms): 22 s on 8 vCPUs (AMD EPYC).", "LDA single points in our DFT code, with a search for lower electronic states, 2 runs (216 atoms): 385 to 1,095 s each on 16 vCPUs (AMD EPYC, Intel Xeon).", "HSE06 relaxation of the unit cell in our DFT code, with starts or steps proposed by the learned potential PET-MAD (4 atoms): 25 s on 8 vCPUs (AMD EPYC).", "HSE06 single points in our DFT code, with a search for lower electronic states, 2 runs (216 atoms): 5,694 to 21,480 s each on 32 vCPUs (AMD EPYC, Intel Xeon)."]}